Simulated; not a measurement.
{"formula": "PdSn4", "space_group": "P4/nbm", "property": "plasma frequency and Fermi velocity", "method": {"name": "r²SCAN", "program": "The DFT code and BoltzTraP2 26.3.1", "known_error": "In our tests on 28 metals, its plasma frequencies missed the measured ones by 13% in the median and were mostly too high, most of all in the magnets Fe and FeSn, at 1.7 and 2.6 times the measured."}, "notes": ["BoltzTraP2 interpolated the bands from 567 irreducible k-points. The sums over the Fermi surface are at 300 K, without spin–orbit coupling. The plasma frequency is Drude's, unscreened. All electrons are taken to have one mean free path λ, which isn't calculated. Correlations that make electrons heavier are left out.", "The remaining notes are on the crystal's structure and ground state.", "r²SCAN puts grey tin, the reference for Sn, about 0.1 eV per atom too far below white tin, the metal (against the real difference in Mehl et al., arXiv:2010.07168). So a metal's formation energy can be about 0.1 eV too high for each Sn atom, as our fit to measured intermetallics also finds, with a wide scatter. That changes its energy above the hull only where elemental Sn is a competing phase."], "structure": {"origin_choice": 2, "cell": {"a": 6.379, "c": 5.982}, "sites": [["Pd", "2a", 0.25, 0.25, 0], ["Sn", "8m", 0.0629, 0.9371, 0.2637]], "relaxed_in": "r²SCAN", "starting_structure": "a calculated one from the Alexandria database"}, "values": {"plasma_frequency_eV": 5.32, "rms_fermi_velocity_1e5_m_per_s": 8.1, "resistivity_times_mean_free_path_1e-16_ohm_m2": 15.1, "lowest_plasma_frequency_eV": 5.3, "highest_plasma_frequency_eV": 5.38, "resistivity_times_mean_free_path_along_best_axis_1e-16_ohm_m2": 14.2, "resistivity_times_mean_free_path_along_worst_axis_1e-16_ohm_m2": 15.6}, "ground_state": {"method": "r²SCAN", "program": "dft", "energy_above_hull_meV_per_atom": 73, "magnetic_order": "none"}, "notes_on_the_results": {"notes": ["The plasma frequency is 5.30 eV in the ab plane and 5.38 along c, with a root mean square of 5.32. On their own k-mesh, these sums have 0.40 states per eV and atom at the Fermi level.", "The resistivity times λ is 15.6 × 10⁻¹⁶ Ω m² in the ab plane and 14.2 along c, with a harmonic mean of 15.1.", "The remaining notes are on the crystal's structure and ground state.", "Another structure of this formula, a measured one (COD 1536196) in space group Ccce, lies 17 meV per atom below the crystal."]}, "run_times": {"this_property": ["r²SCAN single point with band energies (10 atoms, 180 k-points, bands at 42 k-points): 38 s on 4 vCPUs (Intel Xeon).", "r²SCAN single point with band energies, 6 runs (10 atoms, 180 k-points): from 8 s (bands at 100 k-points) to 16 s (bands at 320 k-points) on 16 vCPUs, summing to 74 s.", "BoltzTraP2, band interpolation and Boltzmann transport, 4 runs (10 atoms): from 9 s (10 bands, 42 irreducible k-points) to 15 s (9 bands, 567 irreducible k-points) on 4 vCPUs (AMD EPYC), summing to 46 s.", "Together these used 25 vCPU-minutes."]}}